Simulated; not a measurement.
{"formula": "Sr2MgH6", "space_group": "P-3m1", "property": "band gap under pressure", "method": {"name": "r²SCAN, from cells of slightly less and more volume with the shape and atoms relaxed, at 0 K", "program": "dft", "known_error": "In our tests of r²SCAN on nine mostly stiff crystals without moments, the gap's dE/d ln V was on average 1.0 eV from the measured one and its dE/dP 7 meV per GPa, though a soft crystal's error per GPa can be many times that."}, "notes": ["The remaining notes are on the crystal's structure and ground state.", "The gap in r²SCAN is typically 20 to 30% too narrow, by our tests."], "caution": "Some of these results are doubtful; see the notes after them.", "structure": {"cell": {"a": 5.471, "c": 4.187}, "sites": [["Sr", "2d", "1/3", "2/3", 0.2636], ["Mg", "1a", 0, 0, 0], ["H", "6i", 0.1767, 0.8233, 0.7652]], "relaxed_in": "r²SCAN", "starting_structure": "a calculated one from the Materials Project"}, "values": {"gap_slope_with_pressure_meV_per_GPa": 21.6, "gap_slope_with_log_volume_eV": -1.01, "least_direct_gap_slope_with_log_volume_eV": -0.94, "hydrostatic_bulk_modulus_GPa": 46.8}, "ground_state": {"method": "r²SCAN", "program": "dft", "energy_above_hull_meV_per_atom": 5, "band_gap_eV": 3.31, "magnetic_order": "none"}, "notes_on_the_results": {"notes": ["With 2% less and more volume (steps of 0.02 in ln V), and the shape and atoms relaxed, the pressure changes by +0.97 and −0.90 GPa, which is a bulk modulus of 46.8 GPa. Each 1% of volume changes a by 0.34% and c by 0.32%.", "The r²SCAN gap changes by +20 meV when squeezed and by −20 meV when stretched, so dE/d ln V is −1.01 eV and dE/dP is 21.6 meV per GPa.", "The least direct gap changes by +18 meV when squeezed and by −20 meV when stretched, so its dE/d ln V is −0.94 eV and its dE/dP is 20.1 meV per GPa.", "A slope of under 1 eV in the volume is within the method's error, so even its sign is unsure."]}, "run_times": {"this_property": ["r²SCAN relaxation in a fixed cell, 5 runs (9 atoms, 432 k-points): from 4 s (1 step) to 9 s (3 steps) on 16 vCPUs (AMD EPYC), summing to 31 s.", "r²SCAN single point with band energies, 3 runs (9 atoms, bands at 55 k-points): from 7 s (150 k-points) to 7 s (96 k-points) on 4 vCPUs (AMD EPYC), summing to 21 s.", "Together these used 9.7 vCPU-minutes."]}}